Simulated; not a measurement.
{"material": "amorphous Si₅₇Ca₄₃ oxide", "nominal_atomic_percent": {"Ca": 16.73, "O": 61.09, "Si": 22.18}, "how_its_cells_were_made": "The learned potential PET-MAD-S 1.6 cooled 6 melts of about 99 atoms (starting temperature 3600 to 4100 K) at 78 to 91 K/ps, with its pressure corrected to DFT's, to 45% of their starting temperature, and then to 300 K in a few ps. VASP, in r²SCAN+rVV10 without spin, then relaxed each glass's atoms and volume at 0 K. Springs kept the hot anions from pairing. So fast a quench leaves more disorder than a real glass has, and the composition may really crystallise or unmix.", "cell": "Number 1 of 6. One cell's values scatter about the glass's.", "atoms_in_the_cell": {"Ca": 17, "O": 61, "Si": 22}, "structure": {"method": "A learned potential's quench, last relaxed in r²SCAN+rVV10 by our DFT code.", "cubic_cell_side_angstrom": 11.496, "positions_angstrom": {"Ca": [[4.1, 0.18, 3.25], [5.91, 9.59, 9.57], [4.81, 3.3, 9.83], [8.78, 9.63, 0.6], [7.85, 3.31, 8.5], [6.4, 2.13, 1.7], [0.94, 2.77, 9.73], [10.61, 6.89, 0.19], [6.78, 7.38, 4.27], [10.83, 11.27, 7.36], [10.69, 9.43, 3.39], [1.72, 9.42, 5.86], [0.8, 5.34, 5.88], [5.44, 8.64, 1.4], [8.74, 3.92, 0.52], [5.44, 1.41, 6.81], [9.4, 6.26, 3.23]], "O": [[0.35, 3.11, 3.0], [11.23, 0.75, 9.41], [1.55, 5.11, 1.73], [1.39, 8.93, 3.65], [6.19, 8.68, 6.06], [1.17, 0.22, 6.19], [3.81, 2.8, 7.8], [6.15, 4.73, 8.8], [6.85, 11.21, 10.81], [9.0, 7.92, 4.77], [4.97, 7.09, 7.84], [8.54, 9.38, 7.04], [7.17, 8.41, 11.25], [7.27, 3.21, 6.36], [8.76, 2.2, 2.06], [3.74, 0.73, 5.42], [8.63, 6.06, 11.04], [5.95, 6.13, 11.3], [3.97, 9.49, 3.02], [10.62, 9.17, 10.87], [2.9, 2.72, 10.79], [4.18, 1.55, 1.41], [11.02, 0.66, 2.61], [9.75, 0.48, 0.28], [6.72, 4.3, 1.56], [11.45, 5.52, 3.89], [1.23, 7.3, 6.82], [6.18, 1.69, 8.89], [7.16, 7.13, 9.08], [7.59, 10.74, 5.07], [4.49, 7.0, 5.27], [1.85, 1.04, 3.74], [7.14, 2.43, 11.04], [3.14, 5.34, 3.78], [6.98, 5.89, 6.64], [7.0, 9.29, 2.88], [9.87, 8.06, 1.89], [4.14, 5.07, 1.32], [1.79, 9.42, 10.19], [1.5, 1.61, 1.17], [3.66, 9.17, 6.79], [5.37, 4.49, 5.04], [0.26, 7.3, 9.45], [1.31, 3.98, 7.88], [10.47, 4.98, 1.56], [2.87, 0.14, 11.04], [2.9, 7.34, 1.99], [2.02, 2.74, 5.75], [10.79, 9.54, 5.74], [6.38, 10.85, 7.52], [6.31, 0.41, 3.13], [7.84, 5.16, 4.38], [4.26, 9.39, 11.11], [8.8, 11.06, 2.6], [0.1, 9.33, 8.25], [10.21, 2.87, 10.52], [8.65, 1.07, 9.37], [3.11, 4.98, 6.32], [5.89, 6.7, 2.39], [10.16, 7.32, 7.17], [2.09, 9.73, 1.24]], "Si": [[7.34, 10.74, 3.43], [7.11, 1.11, 10.1], [2.81, 10.04, 11.29], [6.29, 6.15, 8.1], [0.21, 4.67, 2.55], [0.83, 1.63, 2.63], [9.55, 0.87, 1.89], [2.95, 1.54, 0.39], [7.3, 6.89, 10.71], [2.19, 1.16, 5.39], [2.56, 8.87, 2.56], [10.01, 1.28, 10.31], [5.74, 5.52, 1.33], [6.97, 4.58, 5.57], [2.97, 5.74, 2.2], [4.71, 8.06, 6.54], [9.6, 8.51, 6.12], [0.1, 7.68, 7.85], [0.31, 8.98, 9.87], [7.13, 9.98, 6.45], [4.07, 5.43, 5.09], [2.63, 3.55, 7.07]]}}, "density": {"method": "The volume that VASP's r²SCAN+rVV10 gave after the learned potential's quench.", "known_error": "It was 4% from the measured density (root mean square) in 45 oxide glasses and dense films.", "g_per_cm3": 2.49}, "thermal_conductivity": {"method": "Calculated by the harmonic theory of Allen and Feldman, in r²SCAN+rVV10 without spin, by our plane-wave PAW DFT code. That relaxed the cell's atoms again at its volume, to 0.003 eV/Å, and found its force constants by perturbation theory, at 500 eV and Γ. They were interpolated to 4×4×4 wavevectors, with the long-ranged forces of the Born charges. A mode's diffusivity sums its couplings to the others by the heat flux, and we gave that sum's delta function a Gaussian's standard deviation of 1.3 meV, which is four spacings of the lower half of the modes. The modes have Bose–Einstein statistics, and the structure is frozen at every temperature. Anharmonicity, the long free paths of sound waves, any electrons' heat and a film's interfaces are left out.", "known_error": "It usually reads low, and it failed its check on films. For about 55 bulk oxide glasses at room temperature, it gave a median 0.8 of the measured value, and 0.65 to 1.1 for eight in ten. About a quarter of those were measured as diffusivities, which we multiplied by our own heat capacities. For 19 oxide and nitride films the median was 0.8 too, but that range was 0.5 to 1.6, and it predicted the changes between one laboratory's films no better than assuming none. In–Zn and In–Ga–Zn oxides read 0.45 to 0.75, and no oxide of Hf or Zr could be checked. Other temperatures are nearly unchecked, and the cold values can be much lower still, as Si₃N₄'s was at 100 K.", "at_300_k_w_per_m_k": 0.744, "along_x_y_and_z_at_300_k_w_per_m_k": [0.789, 0.677, 0.768], "by_temperature_w_per_m_k": {"100 K": 0.424, "150 K": 0.559, "200 K": 0.645, "250 K": 0.703, "300 K": 0.744, "400 K": 0.799, "500 K": 0.832, "600 K": 0.854}}, "dielectric_response": {"method": "Perturbation theory in r²SCAN+rVV10 by our DFT code, on a shifted 2×2×2 mesh, with the ions' part from the harmonic modes at Γ. One soft mode can dominate that part in a cell.", "known_error": "These weren't themselves checked against measurements. In 356 oxide cells both constants were a median 2% above those of a method in VASP, whose static constant erred by about 25% against measured oxides. That one was 1.6 to 1.8 times too high for five of nine films with much La or Zr, and only 0.4 to 0.6 of the four highest measured constants, those of Nb₂O₅, SrTa₂O₆, LaLuO₃ and a bismuth borate.", "electronic_dielectric_constant": 2.45, "static_dielectric_constant": 6.57, "mean_born_charges_e": {"Ca": 2.29, "O": -1.73, "Si": 3.02}}, "run_times": ["r²SCAN+rVV10 relaxation, perturbation theory with a field and Allen–Feldman sums in our DFT code (100 atoms): 442 s on 16 vCPUs (AMD EPYC)."]}